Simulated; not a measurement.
{"formula": "Y2NiAs2", "space_group": "P6_3/mmc", "property": "optical response and colour of a metal", "method": {"name": "r²SCAN", "program": "dft", "known_error": "In our tests on 21 metals, its reflectance near 633 nm missed the measured one by 4 percentage points in the median, but by 19 to 28 in copper, TiN and AuAl₂, and in an earlier test by 38 in VN."}, "notes": ["The spectrum is that of independent particles, without local fields or spin–orbit coupling. The free electrons' damping isn't calculated, but taken as 0.1 eV. The transitions between bands are smeared by 0.1 eV, and their lifetimes, which would smooth peaks and dips, are left out.", "A reflectance is a flat surface's at normal incidence, and the colour is that of its mirror reflection in daylight. They and ε are means over polarisations. The film is free-standing and has that mean ε, and the sunlight is AM1.5G. The sphere is far smaller than the wavelength, and a value for a range is a mean over photon energy.", "The lowest plasmon is taken as the first energy at which ε₁ rises through zero with an ε₂ under 2, or under 5 if that zero is sharp. The strongest peak of energy loss can lie far higher."], "values": {"unscreened_plasma_energy_of_free_electrons_eV": 2.15, "least_unscreened_plasma_energy_over_polarisations_eV": 1.63, "polarisation_of_plasmon_and_onset": "across c", "lowest_plasmon_eV": 0.58, "interband_onset_eV": null, "width_of_clear_window_above_plasmon_eV": 0.0, "reflectance_percent": {"450 nm": 37, "550 nm": 41, "633 nm": 42, "650 nm": 40}, "permittivity_at_633_nm": {"ε1": 8.2, "ε2": 11}, "interband_ε2": {"0.5 eV": 1.8, "0.75 eV": 6.7, "1 eV": 14, "1.25 eV": 23, "1.5 eV": 16, "2 eV": 10, "3 eV": 9.9, "5 eV": 9.8}, "colour_CIELAB": {"L*": 70, "a*": 0, "b*": 5, "C*": 5}, "sunlight_absorbed_by_an_opaque_piece_percent": 58, "daylight_through_a_10_nm_film_percent": 34, "width_of_hyperbolic_range_eV": 0.16, "absorption_of_a_small_sphere_in_water_um2_per_um3": {"400 to 700 nm": 14, "700 to 1350 nm": 5.3}, "mean_interband_ε2_from_800_to_2500_nm": 13}, "structure": {"cell": {"a": 4.079, "c": 14.317}, "sites": [["Y", "4f", "1/3", "2/3", 0.6173], ["Ni", "2b", 0, 0, 0.25], ["As", "2a", 0, 0, 0], ["As", "2c", "1/3", "2/3", 0.25]], "relaxed_in": "r²SCAN", "starting_structure": "a calculated one from the Open Quantum Materials Database"}, "ground_state": {"method": "r²SCAN", "program": "dft", "energy_above_hull_meV_per_atom": 36, "magnetic_order": "none"}, "notes_on_the_results": {"notes": ["The free electrons' plasma energy is 2.15 eV (2.4 across c and 1.6 along c). The plasmon is given for light polarised across c, where the crystal conducts best. With the transitions between bands, the lowest plasmon lies at 0.58 eV, where that polarisation's ε₁ rises through zero and ε₂, with the free electrons' part, is 4.4. With such a loss a zero counts only if its width is under a fifth of its energy, and this one's width is 0.08 eV, which depends on the assumed damping. By axis, the lowest plasmons are: 0.58 eV across c and none under 8 eV (a zero at 0.32 eV is too damped) along c.", "Up to 8 eV, the mean ε₂ of the transitions between bands has local peaks of 23 at 1.3 eV, 13 at 2.3 eV and 10 at 5.2 eV. For light polarised across c, the ε₂ of the transitions between bands is already over 1 at 0.3 eV, the lowest energy that is looked at, so no onset is given. It is over 1 at the plasmon, so no clear window, in which it would stay under 1, opens there.", "At 633 nm, by axis, ε is 13 + 8.8i across c and −1.5 + 14i along c. Depending on the polarisation, it reflects 38% across c and 50% along c, a contrast of 12 points.", "Between 0.5 and 5 eV, a small sphere of it in water absorbs with its most prominent peak at 0.55 eV, where its cross-section for each volume is 8.2 μm² per μm³ and ε is −2.9 + 4.7i for the polarisation that absorbs most. By 5 eV that cross-section has risen further, to 36. The sphere's plasmon needs ε₁ near −3.5 and a small ε₂.", "From 0.37 eV to 0.53 eV the crystal is hyperbolic: ε₁ is negative for one polarisation and positive for another, and in both larger in size than ε₂. The loss matters least at 0.48 eV, where ε is −13 + 8.2i across c and 15 + 2.7i along c. Its lower end is set by the positive ε₁, and just beyond it ε is 4.9 + 6.4i along c. Its upper end is set by the negative ε₁, and just beyond it ε is −4.2 + 5.0i across c."]}, "run_times": {"this_property": ["r²SCAN single point with independent-particle optics (10 atoms, 363 k-points, 161 bands, k·p interpolation between the k-points): 82 s on 4 vCPUs (AMD EPYC)."]}}